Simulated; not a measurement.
{"material": "amorphous Y₀.₉Ta₀.₁O₁.₆ on GaN", "family": "amorphous insulators on GaN and silicon carbide", "design": {"channel": "GaN", "host": "Y", "guest": "Ta", "share": 0.1, "nitrogen": 0}, "what": "one periodic stack of amorphous Y₀.₉Ta₀.₁O₁.₆ and GaN(0001), with two interfaces", "formula": "Ga120Ta4Y36H18N120O73", "method": "Quenched from the melt with the learned potential PET-MAD, and partly relaxed in r²SCAN with the channel's inner planes held. The barriers use this stack's line-up, HSE06 edges for the channel, and dielectric-dependent PBE0 edges for the vibrating glass. The channel is two mirrored halves, whose backs are capped with hydrogen and face each other across a gap.", "check_against_measurements": {"summary": "Barriers for holes were compared with 18 photoemission values from three groups, mostly of simple oxides on GaN. A change of insulator within one group's values was 0.63 eV off, against 1.03 eV for predicting no change, but among the metal oxides alone it was hardly better than predicting no change. Barriers for electrons failed the same check (1.6 eV off, no better than no change), and oxynitrides, the interface's own dipole and the other properties are unchecked.", "properties": {"barrier for holes": {"bar": "missed, with an error in a change of 0.63 eV, where 0.5 was allowed and predicting no change gives 1.03", "least_change_taken_as_resolved": "0.65 eV"}}, "failed": {"barrier for electrons": "an error in a change of 1.63 eV, against a bar of 0.50 and 1.60 for predicting no change"}}, "known_limit": "Against 12 measured cases on GaN and SiC, ten of this method's conduction edges were within about 0.8 eV, as often high as low. MgO's was about 3 eV too low, and that of an oxide of Al and Ti 1.5 eV too high. So a change in the barrier for electrons between insulators was no better than predicting none.", "caveats": ["By our own rule, a cell is partly crystallised if its cations' strongest Bragg peak is over half a perfect crystal's. Glassy ones have 0.15 to 0.4 of it, and some lie between.", "The hybrid's gaps of these glasses can miss those of real films by about 2 eV either way. Silica's is 9.9 eV against a measured 8.9 (Afanas'ev and Stesmans, 2000), and MgO's barriers on GaN are 2.3 eV for holes and 0.1 for electrons, against a measured 1.2 and 2.8 (Supardan and colleagues, 2019)."], "quench_ps": 13.8, "partly_crystallised": false, "strongest_bragg_peak_of_the_cations": 0.458, "barriers_ev": {"electrons": 1.86, "holes": 0.717}, "r2scan_gap_at_one_k_point_ev": 2.109, "largest_force_left_ev_angstrom": 0.088, "structure_from_learned_potential": {"lattice_angstrom": [[9.567, 5.524, 0.0], [-9.567, 5.524, 0.0], [0.0, 0.0, 46.528]], "sites_fractional": [["Ga", 0.9961, 0.5034, 0.606], ["Ga", 0.172, 0.8351, 0.603], ["Ga", 0.0052, 0.9911, 0.6012], ["Ga", 0.1557, 0.3286, 0.6074], ["Ga", 0.3324, 0.6654, 0.5959], ["Ga", 0.3307, 0.1741, 0.6028], ["Ga", 0.4995, 0.5054, 0.6076], ["Ga", 0.6709, 0.8403, 0.6055], ["Ga", 0.4941, 0.0043, 0.6022], ["Ga", 0.6643, 0.3325, 0.5964], ["Ga", 0.8213, 0.6631, 0.6031], ["Ga", 0.8353, 0.1688, 0.6039], ["N", 0.1646, 0.6643, 0.589], ["N", 0.3299, 0.0059, 0.5882], ["N", 0.1628, 0.1698, 0.5891], ["N", 0.3278, 0.4942, 0.5912], ["N", 0.5, 0.8366, 0.5901], ["N", 0.5014, 0.3414, 0.5896], ["N", 0.6585, 0.6697, 0.5896], ["N", 0.8374, 0.0016, 0.5898], ["N", 0.6673, 0.1665, 0.5887], ["N", 0.8306, 0.5003, 0.5891], ["N", 0.9974, 0.8206, 0.5882], ["N", 0.9983, 0.3386, 0.5904], ["Ga", 0.1644, 0.6662, 0.5467], ["Ga", 0.3322, 0.0007, 0.5469], ["Ga", 0.1658, 0.1675, 0.5475], ["Ga", 0.3324, 0.4963, 0.5477], ["Ga", 0.5023, 0.8351, 0.547], ["Ga", 0.4988, 0.3347, 0.547], ["Ga", 0.6651, 0.667, 0.548], ["Ga", 0.834, 0.0001, 0.5477], ["Ga", 0.6676, 0.1658, 0.5464], ["Ga", 0.835, 0.5018, 0.5468], ["Ga", 0.9996, 0.8314, 0.5469], ["Ga", 0.0006, 0.3344, 0.5484], ["N", 0.0, 0.5, 0.5335], ["N", 0.1667, 0.8333, 0.5335], ["N", 0.0, 0.0, 0.5335], ["N", 0.1667, 0.3333, 0.5335], ["N", 0.3333, 0.6667, 0.5335], ["N", 0.3333, 0.1667, 0.5335], ["N", 0.5, 0.5, 0.5335], ["N", 0.6667, 0.8333, 0.5335], ["N", 0.5, 0.0, 0.5335], ["N", 0.6667, 0.3333, 0.5335], ["N", 0.8333, 0.6667, 0.5335], ["N", 0.8333, 0.1667, 0.5335], ["Ga", 0.0, 0.5, 0.4914], ["Ga", 0.1667, 0.8333, 0.4914], ["Ga", 0.0, 0.0, 0.4914], ["Ga", 0.1667, 0.3333, 0.4914], ["Ga", 0.3333, 0.6667, 0.4914], ["Ga", 0.3333, 0.1667, 0.4914], ["Ga", 0.5, 0.5, 0.4914], ["Ga", 0.6667, 0.8333, 0.4914], ["Ga", 0.5, 0.0, 0.4914], ["Ga", 0.6667, 0.3333, 0.4914], ["Ga", 0.8333, 0.6667, 0.4914], ["Ga", 0.8333, 0.1667, 0.4914], ["N", 0.1667, 0.6667, 0.4776], ["N", 0.3333, 1.0, 0.4776], ["N", 0.1667, 0.1667, 0.4776], ["N", 0.3333, 0.5, 0.4776], ["N", 0.5, 0.8333, 0.4776], ["N", 0.5, 0.3333, 0.4776], ["N", 0.6667, 0.6667, 0.4776], ["N", 0.8333, 1.0, 0.4776], ["N", 0.6667, 0.1667, 0.4776], ["N", 0.8333, 0.5, 0.4776], ["N", 0.0, 0.8333, 0.4776], ["N", 1.0, 0.3333, 0.4776], ["Ga", 0.1667, 0.6667, 0.4356], ["Ga", 0.3333, 1.0, 0.4356], ["Ga", 0.1667, 0.1667, 0.4356], ["Ga", 0.3333, 0.5, 0.4356], ["Ga", 0.5, 0.8333, 0.4356], ["Ga", 0.5, 0.3333, 0.4356], ["Ga", 0.6667, 0.6667, 0.4356], ["Ga", 0.8333, 1.0, 0.4356], ["Ga", 0.6667, 0.1667, 0.4356], ["Ga", 0.8333, 0.5, 0.4356], ["Ga", 0.0, 0.8333, 0.4356], ["Ga", 1.0, 0.3333, 0.4356], ["N", 0.0, 0.5, 0.4218], ["N", 0.1667, 0.8333, 0.4218], ["N", 0.0, 0.0, 0.4218], ["N", 0.1667, 0.3333, 0.4218], ["N", 0.3333, 0.6667, 0.4218], ["N", 0.3333, 0.1667, 0.4218], ["N", 0.5, 0.5, 0.4218], ["N", 0.6667, 0.8333, 0.4218], ["N", 0.5, 0.0, 0.4218], ["N", 0.6667, 0.3333, 0.4218], ["N", 0.8333, 0.6667, 0.4218], ["N", 0.8333, 0.1667, 0.4218], ["Ga", 0.0, 0.5, 0.3797], ["Ga", 0.1667, 0.8333, 0.3797], ["Ga", 0.0, 0.0, 0.3797], ["Ga", 0.1667, 0.3333, 0.3797], ["Ga", 0.3333, 0.6667, 0.3797], ["Ga", 0.3333, 0.1667, 0.3797], ["Ga", 0.5, 0.5, 0.3797], ["Ga", 0.6667, 0.8333, 0.3797], ["Ga", 0.5, 0.0, 0.3797], ["Ga", 0.6667, 0.3333, 0.3797], ["Ga", 0.8333, 0.6667, 0.3797], ["Ga", 0.8333, 0.1667, 0.3797], ["N", 0.1667, 0.6667, 0.366], ["N", 0.3333, 1.0, 0.366], ["N", 0.1667, 0.1667, 0.366], ["N", 0.3333, 0.5, 0.366], ["N", 0.5, 0.8333, 0.366], ["N", 0.5, 0.3333, 0.366], ["N", 0.6667, 0.6667, 0.366], ["N", 0.8333, 1.0, 0.366], ["N", 0.6667, 0.1667, 0.366], ["N", 0.8333, 0.5, 0.366], ["N", 0.0, 0.8333, 0.366], ["N", 1.0, 0.3333, 0.366], ["H", 0.3333, 1.0, 0.3441], ["H", 0.1667, 0.1667, 0.3441], ["H", 0.3333, 0.5, 0.3441], ["H", 0.5, 0.8333, 0.3441], ["H", 0.6667, 0.6667, 0.3441], ["H", 0.6667, 0.1667, 0.3441], ["H", 0.8333, 0.5, 0.3441], ["H", 0.0, 0.8333, 0.3441], ["H", 1.0, 0.3333, 0.3441], ["Ga", 0.0033, 0.4993, 0.9976], ["Ga", 0.1758, 0.8382, 0.9974], ["Ga", 0.004, 0.0028, 0.0075], ["Ga", 0.1674, 0.3344, 0.9981], ["Ga", 0.3368, 0.6675, 0.0081], ["Ga", 0.3363, 0.1658, 0.002], ["Ga", 0.5042, 0.4993, 0.9999], ["Ga", 0.6702, 0.8321, 0.9995], ["Ga", 0.5046, 0.0035, 0.9978], ["Ga", 0.6656, 0.331, 0.0007], ["Ga", 0.8402, 0.6736, 0.9984], ["Ga", 0.8367, 0.1696, 0.0], ["N", 0.1677, 0.667, 0.0131], ["N", 0.3384, 0.9989, 0.0141], ["N", 0.169, 0.1713, 0.0147], ["N", 0.3346, 0.4987, 0.014], ["N", 0.5043, 0.8357, 0.0137], ["N", 0.5004, 0.3341, 0.0151], ["N", 0.671, 0.6671, 0.0136], ["N", 0.8349, 0.0002, 0.0142], ["N", 0.6693, 0.1651, 0.0141], ["N", 0.8391, 0.5043, 0.0125], ["N", 0.009, 0.8371, 0.0135], ["N", 0.0038, 0.3361, 0.0134], ["Ga", 0.1643, 0.6663, 0.056], ["Ga", 0.3342, 0.9993, 0.0555], ["Ga", 0.1685, 0.169, 0.0568], ["Ga", 0.3335, 0.4977, 0.0564], ["Ga", 0.5025, 0.8363, 0.0563], ["Ga", 0.5007, 0.3337, 0.0562], ["Ga", 0.6675, 0.6664, 0.0554], ["Ga", 0.8321, 0.0003, 0.0565], ["Ga", 0.6666, 0.1664, 0.0556], ["Ga", 0.8341, 0.5004, 0.0548], ["Ga", 0.001, 0.8317, 0.0561], ["Ga", 0.0006, 0.3342, 0.0552], ["N", 0.0, 0.5, 0.0696], ["N", 0.1667, 0.8333, 0.0696], ["N", 0.0, 0.0, 0.0696], ["N", 0.1667, 0.3333, 0.0696], ["N", 0.3333, 0.6667, 0.0696], ["N", 0.3333, 0.1667, 0.0696], ["N", 0.5, 0.5, 0.0696], ["N", 0.6667, 0.8333, 0.0696], ["N", 0.5, 0.0, 0.0696], ["N", 0.6667, 0.3333, 0.0696], ["N", 0.8333, 0.6667, 0.0696], ["N", 0.8333, 0.1667, 0.0696], ["Ga", 0.0, 0.5, 0.1116], ["Ga", 0.1667, 0.8333, 0.1116], ["Ga", 0.0, 0.0, 0.1116], ["Ga", 0.1667, 0.3333, 0.1116], ["Ga", 0.3333, 0.6667, 0.1116], ["Ga", 0.3333, 0.1667, 0.1116], ["Ga", 0.5, 0.5, 0.1116], ["Ga", 0.6667, 0.8333, 0.1116], ["Ga", 0.5, 0.0, 0.1116], ["Ga", 0.6667, 0.3333, 0.1116], ["Ga", 0.8333, 0.6667, 0.1116], ["Ga", 0.8333, 0.1667, 0.1116], ["N", 0.1667, 0.6667, 0.1254], ["N", 0.3333, 1.0, 0.1254], ["N", 0.1667, 0.1667, 0.1254], ["N", 0.3333, 0.5, 0.1254], ["N", 0.5, 0.8333, 0.1254], ["N", 0.5, 0.3333, 0.1254], ["N", 0.6667, 0.6667, 0.1254], ["N", 0.8333, 1.0, 0.1254], ["N", 0.6667, 0.1667, 0.1254], ["N", 0.8333, 0.5, 0.1254], ["N", 0.0, 0.8333, 0.1254], ["N", 1.0, 0.3333, 0.1254], ["Ga", 0.1667, 0.6667, 0.1675], ["Ga", 0.3333, 1.0, 0.1675], ["Ga", 0.1667, 0.1667, 0.1675], ["Ga", 0.3333, 0.5, 0.1675], ["Ga", 0.5, 0.8333, 0.1675], ["Ga", 0.5, 0.3333, 0.1675], ["Ga", 0.6667, 0.6667, 0.1675], ["Ga", 0.8333, 1.0, 0.1675], ["Ga", 0.6667, 0.1667, 0.1675], ["Ga", 0.8333, 0.5, 0.1675], ["Ga", 0.0, 0.8333, 0.1675], ["Ga", 1.0, 0.3333, 0.1675], ["N", 0.0, 0.5, 0.1812], ["N", 0.1667, 0.8333, 0.1812], ["N", 0.0, 0.0, 0.1812], ["N", 0.1667, 0.3333, 0.1812], ["N", 0.3333, 0.6667, 0.1812], ["N", 0.3333, 0.1667, 0.1812], ["N", 0.5, 0.5, 0.1812], ["N", 0.6667, 0.8333, 0.1812], ["N", 0.5, 0.0, 0.1812], ["N", 0.6667, 0.3333, 0.1812], ["N", 0.8333, 0.6667, 0.1812], ["N", 0.8333, 0.1667, 0.1812], ["Ga", 0.0, 0.5, 0.2233], ["Ga", 0.1667, 0.8333, 0.2233], ["Ga", 0.0, 0.0, 0.2233], ["Ga", 0.1667, 0.3333, 0.2233], ["Ga", 0.3333, 0.6667, 0.2233], ["Ga", 0.3333, 0.1667, 0.2233], ["Ga", 0.5, 0.5, 0.2233], ["Ga", 0.6667, 0.8333, 0.2233], ["Ga", 0.5, 0.0, 0.2233], ["Ga", 0.6667, 0.3333, 0.2233], ["Ga", 0.8333, 0.6667, 0.2233], ["Ga", 0.8333, 0.1667, 0.2233], ["N", 0.1667, 0.6667, 0.237], ["N", 0.3333, 1.0, 0.237], ["N", 0.1667, 0.1667, 0.237], ["N", 0.3333, 0.5, 0.237], ["N", 0.5, 0.8333, 0.237], ["N", 0.5, 0.3333, 0.237], ["N", 0.6667, 0.6667, 0.237], ["N", 0.8333, 1.0, 0.237], ["N", 0.6667, 0.1667, 0.237], ["N", 0.8333, 0.5, 0.237], ["N", 0.0, 0.8333, 0.237], ["N", 1.0, 0.3333, 0.237], ["H", 0.3333, 1.0, 0.259], ["H", 0.1667, 0.1667, 0.259], ["H", 0.3333, 0.5, 0.259], ["H", 0.5, 0.8333, 0.259], ["H", 0.6667, 0.6667, 0.259], ["H", 0.6667, 0.1667, 0.259], ["H", 0.8333, 0.5, 0.259], ["H", 0.0, 0.8333, 0.259], ["H", 1.0, 0.3333, 0.259], ["Y", 0.2228, 0.8662, 0.8646], ["Y", 0.6008, 0.4158, 0.8795], ["O", 0.1286, 0.3124, 0.6473], ["O", 0.5928, 0.0074, 0.7598], ["Y", 0.9479, 0.8093, 0.9147], ["O", 0.3424, 0.2099, 0.6408], ["O", 0.8428, 0.4964, 0.7767], ["O", 0.8504, 0.17, 0.7811], ["Y", 0.6866, 0.0095, 0.9337], ["Y", 0.6382, 0.0224, 0.6698], ["Y", 0.1125, 0.0955, 0.8718], ["O", 0.696, 0.5281, 0.7076], ["Y", 0.0506, 0.5528, 0.7478], ["Ta", 0.141, 0.885, 0.7798], ["Y", 0.056, 0.9594, 0.7201], ["O", 0.809, 0.5147, 0.8538], ["O", 0.4466, 0.2575, 0.698], ["O", 0.9781, 0.3889, 0.8471], ["Y", 0.0631, 0.2222, 0.7896], ["O", 0.619, 0.693, 0.8495], ["O", 0.5487, 0.2417, 0.7458], ["O", 0.9429, 0.8771, 0.8707], ["O", 0.1153, 0.4931, 0.8982], ["O", 0.3725, 0.6411, 0.9117], ["Y", 0.7905, 0.0174, 0.7431], ["O", 0.1524, 0.9971, 0.91], ["O", 0.6834, 0.7857, 0.7414], ["O", 0.3194, 0.5396, 0.8491], ["O", 0.9827, 0.5256, 0.6446], ["O", 0.5107, 0.9988, 0.9584], ["O", 0.4362, 0.6973, 0.7934], ["O", 0.9933, 0.7751, 0.7519], ["Y", 0.3279, 0.0425, 0.6669], ["O", 0.0915, 0.5344, 0.7021], ["O", 0.6722, 0.8372, 0.9607], ["O", 0.3429, 0.445, 0.7183], ["O", 0.9993, 0.0608, 0.7562], ["O", 0.8509, 0.1653, 0.9611], ["O", 0.1995, 0.8314, 0.9589], ["Y", 0.7486, 0.6383, 0.753], ["O", 0.884, 0.8491, 0.6889], ["Y", 0.3695, 0.3002, 0.745], ["Y", 0.3432, 0.3111, 0.9358], ["Y", 0.5239, 0.9425, 0.8048], ["O", 0.6055, 0.1724, 0.8142], ["O", 0.2719, 0.0735, 0.8508], ["O", 0.7547, 0.688, 0.8012], ["Y", 0.8283, 0.1676, 0.8534], ["O", 0.9816, 0.117, 0.8358], ["O", 0.6545, 0.328, 0.9625], ["Y", 0.2038, 0.6854, 0.9288], ["Y", 0.9082, 0.6263, 0.8134], ["O", 0.4448, 0.4712, 0.8978], ["O", 0.0347, 0.9586, 0.6386], ["Y", 0.9312, 0.3597, 0.6761], ["O", 0.4842, 0.5236, 0.6465], ["O", 0.5077, 0.3849, 0.8375], ["O", 0.084, 0.6604, 0.8452], ["Y", 0.5911, 0.6626, 0.9286], ["Y", 0.4101, 0.9874, 0.7396], ["Ta", 0.9582, 0.5101, 0.8726], ["Y", 0.8199, 0.864, 0.8335], ["O", 0.3361, 0.9672, 0.792], ["O", 0.1206, 0.7047, 0.7881], ["O", 0.1502, 0.1392, 0.692], ["O", 0.0362, 0.8816, 0.811], ["O", 0.6867, 0.8706, 0.6449], ["O", 0.2032, 0.8298, 0.6418], ["Y", 0.8095, 0.4906, 0.94], ["O", 0.1699, 0.3314, 0.9589], ["O", 0.486, 0.7365, 0.6939], ["O", 0.8558, 0.1425, 0.8988], ["O", 0.8383, 0.1694, 0.6432], ["O", 0.1251, 0.451, 0.7792], ["O", 0.8308, 0.1034, 0.6991], ["Y", 0.3172, 0.3471, 0.6738], ["O", 0.8634, 0.6987, 0.9595], ["O", 0.4675, 0.2405, 0.9089], ["O", 0.7881, 0.6517, 0.6418], ["O", 0.0344, 0.6788, 0.9015], ["Y", 0.9934, 0.7553, 0.6615], ["O", 0.0134, 0.5004, 0.9571], ["Y", 0.2274, 0.6142, 0.8133], ["O", 0.6966, 0.2745, 0.6755], ["Y", 0.5146, 0.7928, 0.8677], ["O", 0.4867, 0.497, 0.961], ["O", 0.2375, 0.0328, 0.7501], ["O", 0.3437, 0.8697, 0.9013], ["Y", 0.3609, 0.0355, 0.9313], ["O", 0.4527, 0.981, 0.6958], ["Y", 0.6551, 0.6954, 0.6737], ["Y", 0.7275, 0.2658, 0.7738], ["O", 0.4926, 0.0292, 0.6401], ["O", 0.1628, 0.8621, 0.6958], ["Y", 0.4482, 0.6534, 0.741], ["O", 0.294, 0.744, 0.7376], ["O", 0.5266, 0.5055, 0.7647], ["O", 0.1747, 0.2895, 0.8995], ["O", 0.8171, 0.3594, 0.7267], ["Ta", 0.283, 0.4813, 0.887], ["Y", 0.5209, 0.5578, 0.812], ["Y", 0.2807, 0.7329, 0.6904], ["O", 0.2872, 0.2612, 0.7901], ["Ta", 0.6457, 0.3381, 0.708], ["O", 0.8266, 0.385, 0.9007], ["Y", 0.4069, 0.1868, 0.816], ["Y", 0.9626, 0.0706, 0.6648], ["O", 0.6756, 0.9578, 0.8388], ["Y", 0.9992, 0.305, 0.9294], ["O", 0.7312, 0.5967, 0.9097], ["O", 0.6512, 0.8504, 0.9035], ["O", 0.369, 0.8265, 0.84], ["O", 0.3101, 0.1461, 0.9639]]}, "structure_after_r2scan": {"lattice_angstrom": [[9.567, 5.524, 0.0], [-9.567, 5.524, 0.0], [0.0, 0.0, 46.528]], "sites_fractional": [["Ga", 0.9951, 0.5018, 0.6058], ["Ga", 0.1711, 0.8342, 0.6033], ["Ga", 0.0046, 0.9915, 0.6016], ["Ga", 0.155, 0.3273, 0.6065], ["Ga", 0.3323, 0.6653, 0.5965], ["Ga", 0.3302, 0.1735, 0.6028], ["Ga", 0.4983, 0.5049, 0.6072], ["Ga", 0.6707, 0.8396, 0.6052], ["Ga", 0.494, 0.0037, 0.6027], ["Ga", 0.6642, 0.3328, 0.5972], ["Ga", 0.821, 0.6625, 0.6034], ["Ga", 0.8336, 0.1686, 0.6046], ["N", 0.1646, 0.6641, 0.5891], ["N", 0.3298, 0.0051, 0.5885], ["N", 0.1625, 0.1685, 0.5888], ["N", 0.3272, 0.4942, 0.5907], ["N", 0.5, 0.8362, 0.59], ["N", 0.501, 0.341, 0.5896], ["N", 0.6587, 0.6692, 0.5895], ["N", 0.8373, 0.0024, 0.5899], ["N", 0.6661, 0.1664, 0.589], ["N", 0.83, 0.5003, 0.5891], ["N", 0.9973, 0.8212, 0.5885], ["N", 0.9967, 0.3371, 0.5903], ["Ga", 0.1644, 0.6661, 0.547], ["Ga", 0.3323, 0.0007, 0.5472], ["Ga", 0.1657, 0.1672, 0.5475], ["Ga", 0.3322, 0.4965, 0.5478], ["Ga", 0.5021, 0.8351, 0.5472], ["Ga", 0.499, 0.3348, 0.5472], ["Ga", 0.6652, 0.667, 0.548], ["Ga", 0.8342, 0.0005, 0.548], ["Ga", 0.6675, 0.166, 0.5468], ["Ga", 0.8346, 0.5017, 0.5471], ["Ga", 0.9996, 0.8314, 0.5472], ["Ga", 0.0001, 0.3341, 0.5485], ["N", 0.0, 0.5, 0.5335], ["N", 0.1667, 0.8333, 0.5335], ["N", 0.0, 0.0, 0.5335], ["N", 0.1667, 0.3333, 0.5335], ["N", 0.3333, 0.6667, 0.5335], ["N", 0.3333, 0.1667, 0.5335], ["N", 0.5, 0.5, 0.5335], ["N", 0.6667, 0.8333, 0.5335], ["N", 0.5, 0.0, 0.5335], ["N", 0.6667, 0.3333, 0.5335], ["N", 0.8333, 0.6667, 0.5335], ["N", 0.8333, 0.1667, 0.5335], ["Ga", 0.0, 0.5, 0.4914], ["Ga", 0.1667, 0.8333, 0.4914], ["Ga", 0.0, 0.0, 0.4914], ["Ga", 0.1667, 0.3333, 0.4914], ["Ga", 0.3333, 0.6667, 0.4914], ["Ga", 0.3333, 0.1667, 0.4914], ["Ga", 0.5, 0.5, 0.4914], ["Ga", 0.6667, 0.8333, 0.4914], ["Ga", 0.5, 0.0, 0.4914], ["Ga", 0.6667, 0.3333, 0.4914], ["Ga", 0.8333, 0.6667, 0.4914], ["Ga", 0.8333, 0.1667, 0.4914], ["N", 0.1667, 0.6667, 0.4776], ["N", 0.3333, 1.0, 0.4776], ["N", 0.1667, 0.1667, 0.4776], ["N", 0.3333, 0.5, 0.4776], ["N", 0.5, 0.8333, 0.4776], ["N", 0.5, 0.3333, 0.4776], ["N", 0.6667, 0.6667, 0.4776], ["N", 0.8333, 1.0, 0.4776], ["N", 0.6667, 0.1667, 0.4776], ["N", 0.8333, 0.5, 0.4776], ["N", 0.0, 0.8333, 0.4776], ["N", 1.0, 0.3333, 0.4776], ["Ga", 0.1667, 0.6667, 0.4356], ["Ga", 0.3333, 1.0, 0.4356], ["Ga", 0.1667, 0.1667, 0.4356], ["Ga", 0.3333, 0.5, 0.4356], ["Ga", 0.5, 0.8333, 0.4356], ["Ga", 0.5, 0.3333, 0.4356], ["Ga", 0.6667, 0.6667, 0.4356], ["Ga", 0.8333, 1.0, 0.4356], ["Ga", 0.6667, 0.1667, 0.4356], ["Ga", 0.8333, 0.5, 0.4356], ["Ga", 0.0, 0.8333, 0.4356], ["Ga", 1.0, 0.3333, 0.4356], ["N", 0.0, 0.5, 0.4218], ["N", 0.1667, 0.8333, 0.4218], ["N", 0.0, 0.0, 0.4218], ["N", 0.1667, 0.3333, 0.4218], ["N", 0.3333, 0.6667, 0.4218], ["N", 0.3333, 0.1667, 0.4218], ["N", 0.5, 0.5, 0.4218], ["N", 0.6667, 0.8333, 0.4218], ["N", 0.5, 0.0, 0.4218], ["N", 0.6667, 0.3333, 0.4218], ["N", 0.8333, 0.6667, 0.4218], ["N", 0.8333, 0.1667, 0.4218], ["Ga", 0.0, 0.5, 0.3797], ["Ga", 0.1667, 0.8333, 0.3797], ["Ga", 0.0, 0.0, 0.3797], ["Ga", 0.1667, 0.3333, 0.3797], ["Ga", 0.3333, 0.6667, 0.3797], ["Ga", 0.3333, 0.1667, 0.3797], ["Ga", 0.5, 0.5, 0.3797], ["Ga", 0.6667, 0.8333, 0.3797], ["Ga", 0.5, 0.0, 0.3797], ["Ga", 0.6667, 0.3333, 0.3797], ["Ga", 0.8333, 0.6667, 0.3797], ["Ga", 0.8333, 0.1667, 0.3797], ["N", 0.1667, 0.6667, 0.366], ["N", 0.3333, 1.0, 0.366], ["N", 0.1667, 0.1667, 0.366], ["N", 0.3333, 0.5, 0.366], ["N", 0.5, 0.8333, 0.366], ["N", 0.5, 0.3333, 0.366], ["N", 0.6667, 0.6667, 0.366], ["N", 0.8333, 1.0, 0.366], ["N", 0.6667, 0.1667, 0.366], ["N", 0.8333, 0.5, 0.366], ["N", 0.0, 0.8333, 0.366], ["N", 1.0, 0.3333, 0.366], ["H", 0.3333, 1.0, 0.3441], ["H", 0.1667, 0.1667, 0.3441], ["H", 0.3333, 0.5, 0.3441], ["H", 0.5, 0.8333, 0.3441], ["H", 0.6667, 0.6667, 0.3441], ["H", 0.6667, 0.1667, 0.3441], ["H", 0.8333, 0.5, 0.3441], ["H", 0.0, 0.8333, 0.3441], ["H", 1.0, 0.3333, 0.3441], ["Ga", 0.0026, 0.4978, 0.9974], ["Ga", 0.1754, 0.8362, 0.9973], ["Ga", 0.0036, 0.0019, 0.007], ["Ga", 0.1667, 0.3331, 0.9976], ["Ga", 0.3362, 0.667, 0.0078], ["Ga", 0.3347, 0.1638, 0.0013], ["Ga", 0.5028, 0.498, 0.9995], ["Ga", 0.6693, 0.8302, 0.9992], ["Ga", 0.5044, 0.0025, 0.9975], ["Ga", 0.6646, 0.3298, 0.0], ["Ga", 0.8388, 0.6714, 0.9978], ["Ga", 0.8363, 0.1682, 0.9996], ["N", 0.1667, 0.6654, 0.0133], ["N", 0.3381, 0.998, 0.0139], ["N", 0.1686, 0.1702, 0.0145], ["N", 0.334, 0.498, 0.0138], ["N", 0.5041, 0.8351, 0.0136], ["N", 0.4992, 0.3323, 0.0146], ["N", 0.6703, 0.6654, 0.0134], ["N", 0.8342, 0.9987, 0.0141], ["N", 0.6693, 0.1646, 0.0138], ["N", 0.8383, 0.5028, 0.0123], ["N", 0.0079, 0.8356, 0.0131], ["N", 0.0032, 0.3347, 0.0133], ["Ga", 0.1641, 0.6661, 0.0559], ["Ga", 0.3344, 0.9994, 0.0553], ["Ga", 0.1685, 0.169, 0.0565], ["Ga", 0.3333, 0.4975, 0.0562], ["Ga", 0.5025, 0.8363, 0.0561], ["Ga", 0.5005, 0.3334, 0.0558], ["Ga", 0.6674, 0.6662, 0.0552], ["Ga", 0.832, 0.0003, 0.0563], ["Ga", 0.6666, 0.1664, 0.0553], ["Ga", 0.834, 0.5002, 0.0546], ["Ga", 0.0009, 0.8315, 0.0558], ["Ga", 0.0005, 0.334, 0.055], ["N", 0.0, 0.5, 0.0696], ["N", 0.1667, 0.8333, 0.0696], ["N", 0.0, 0.0, 0.0696], ["N", 0.1667, 0.3333, 0.0696], ["N", 0.3333, 0.6667, 0.0696], ["N", 0.3333, 0.1667, 0.0696], ["N", 0.5, 0.5, 0.0696], ["N", 0.6667, 0.8333, 0.0696], ["N", 0.5, 0.0, 0.0696], ["N", 0.6667, 0.3333, 0.0696], ["N", 0.8333, 0.6667, 0.0696], ["N", 0.8333, 0.1667, 0.0696], ["Ga", 0.0, 0.5, 0.1116], ["Ga", 0.1667, 0.8333, 0.1116], ["Ga", 0.0, 0.0, 0.1116], ["Ga", 0.1667, 0.3333, 0.1116], ["Ga", 0.3333, 0.6667, 0.1116], ["Ga", 0.3333, 0.1667, 0.1116], ["Ga", 0.5, 0.5, 0.1116], ["Ga", 0.6667, 0.8333, 0.1116], ["Ga", 0.5, 0.0, 0.1116], ["Ga", 0.6667, 0.3333, 0.1116], ["Ga", 0.8333, 0.6667, 0.1116], ["Ga", 0.8333, 0.1667, 0.1116], ["N", 0.1667, 0.6667, 0.1254], ["N", 0.3333, 1.0, 0.1254], ["N", 0.1667, 0.1667, 0.1254], ["N", 0.3333, 0.5, 0.1254], ["N", 0.5, 0.8333, 0.1254], ["N", 0.5, 0.3333, 0.1254], ["N", 0.6667, 0.6667, 0.1254], ["N", 0.8333, 1.0, 0.1254], ["N", 0.6667, 0.1667, 0.1254], ["N", 0.8333, 0.5, 0.1254], ["N", 0.0, 0.8333, 0.1254], ["N", 1.0, 0.3333, 0.1254], ["Ga", 0.1667, 0.6667, 0.1675], ["Ga", 0.3333, 1.0, 0.1675], ["Ga", 0.1667, 0.1667, 0.1675], ["Ga", 0.3333, 0.5, 0.1675], ["Ga", 0.5, 0.8333, 0.1675], ["Ga", 0.5, 0.3333, 0.1675], ["Ga", 0.6667, 0.6667, 0.1675], ["Ga", 0.8333, 1.0, 0.1675], ["Ga", 0.6667, 0.1667, 0.1675], ["Ga", 0.8333, 0.5, 0.1675], ["Ga", 0.0, 0.8333, 0.1675], ["Ga", 1.0, 0.3333, 0.1675], ["N", 0.0, 0.5, 0.1812], ["N", 0.1667, 0.8333, 0.1812], ["N", 0.0, 0.0, 0.1812], ["N", 0.1667, 0.3333, 0.1812], ["N", 0.3333, 0.6667, 0.1812], ["N", 0.3333, 0.1667, 0.1812], ["N", 0.5, 0.5, 0.1812], ["N", 0.6667, 0.8333, 0.1812], ["N", 0.5, 0.0, 0.1812], ["N", 0.6667, 0.3333, 0.1812], ["N", 0.8333, 0.6667, 0.1812], ["N", 0.8333, 0.1667, 0.1812], ["Ga", 0.0, 0.5, 0.2233], ["Ga", 0.1667, 0.8333, 0.2233], ["Ga", 0.0, 0.0, 0.2233], ["Ga", 0.1667, 0.3333, 0.2233], ["Ga", 0.3333, 0.6667, 0.2233], ["Ga", 0.3333, 0.1667, 0.2233], ["Ga", 0.5, 0.5, 0.2233], ["Ga", 0.6667, 0.8333, 0.2233], ["Ga", 0.5, 0.0, 0.2233], ["Ga", 0.6667, 0.3333, 0.2233], ["Ga", 0.8333, 0.6667, 0.2233], ["Ga", 0.8333, 0.1667, 0.2233], ["N", 0.1667, 0.6667, 0.237], ["N", 0.3333, 1.0, 0.237], ["N", 0.1667, 0.1667, 0.237], ["N", 0.3333, 0.5, 0.237], ["N", 0.5, 0.8333, 0.237], ["N", 0.5, 0.3333, 0.237], ["N", 0.6667, 0.6667, 0.237], ["N", 0.8333, 1.0, 0.237], ["N", 0.6667, 0.1667, 0.237], ["N", 0.8333, 0.5, 0.237], ["N", 0.0, 0.8333, 0.237], ["N", 1.0, 0.3333, 0.237], ["H", 0.3333, 1.0, 0.259], ["H", 0.1667, 0.1667, 0.259], ["H", 0.3333, 0.5, 0.259], ["H", 0.5, 0.8333, 0.259], ["H", 0.6667, 0.6667, 0.259], ["H", 0.6667, 0.1667, 0.259], ["H", 0.8333, 0.5, 0.259], ["H", 0.0, 0.8333, 0.259], ["H", 1.0, 0.3333, 0.259], ["Y", 0.2155, 0.8631, 0.865], ["Y", 0.5916, 0.4057, 0.8782], ["O", 0.1272, 0.3072, 0.6459], ["O", 0.5837, 0.0095, 0.7598], ["Y", 0.9404, 0.7996, 0.9133], ["O", 0.3411, 0.2088, 0.6407], ["O", 0.8303, 0.494, 0.7766], ["O", 0.8356, 0.1624, 0.784], ["Y", 0.6865, 0.0028, 0.9336], ["Y", 0.6257, 0.0034, 0.6713], ["Y", 0.1017, 0.0866, 0.8715], ["O", 0.6874, 0.527, 0.7085], ["Y", 0.0376, 0.5502, 0.748], ["Ta", 0.1289, 0.8768, 0.78], ["Y", 0.0489, 0.9632, 0.7207], ["O", 0.8008, 0.4932, 0.8539], ["O", 0.4363, 0.2562, 0.6986], ["O", 0.9819, 0.3837, 0.8465], ["Y", 0.0529, 0.2215, 0.7903], ["O", 0.6055, 0.6891, 0.8491], ["O", 0.5374, 0.2434, 0.7468], ["O", 0.9334, 0.8662, 0.8699], ["O", 0.1165, 0.4889, 0.8977], ["O", 0.3716, 0.6356, 0.9112], ["Y", 0.7808, 0.0195, 0.7436], ["O", 0.1504, 0.9798, 0.9075], ["O", 0.6784, 0.7895, 0.7421], ["O", 0.3111, 0.529, 0.8483], ["O", 0.9773, 0.5203, 0.6441], ["O", 0.5119, 0.9976, 0.9583], ["O", 0.4259, 0.6955, 0.7927], ["O", 0.9852, 0.7723, 0.7513], ["Y", 0.3279, 0.0437, 0.6673], ["O", 0.0756, 0.5414, 0.7018], ["O", 0.669, 0.8308, 0.9605], ["O", 0.3426, 0.4548, 0.7167], ["O", 0.9916, 0.0684, 0.7555], ["O", 0.8505, 0.16, 0.9608], ["O", 0.2024, 0.8259, 0.9591], ["Y", 0.7402, 0.6385, 0.7536], ["O", 0.8782, 0.8485, 0.6891], ["Y", 0.36, 0.3057, 0.7445], ["Y", 0.3426, 0.3076, 0.9354], ["Y", 0.5151, 0.9399, 0.805], ["O", 0.5886, 0.1684, 0.8136], ["O", 0.2581, 0.0652, 0.8491], ["O", 0.7421, 0.6803, 0.8018], ["Y", 0.827, 0.1627, 0.8539], ["O", 0.9734, 0.1078, 0.8359], ["O", 0.6539, 0.326, 0.9619], ["Y", 0.2014, 0.6792, 0.9283], ["Y", 0.8948, 0.6182, 0.8141], ["O", 0.444, 0.4658, 0.8977], ["O", 0.0285, 0.9595, 0.6391], ["Y", 0.915, 0.3579, 0.677], ["O", 0.4805, 0.5243, 0.6459], ["O", 0.4968, 0.3786, 0.8369], ["O", 0.0755, 0.6558, 0.8456], ["Y", 0.5894, 0.656, 0.9277], ["Y", 0.3994, 0.9893, 0.7403], ["Ta", 0.9576, 0.5012, 0.8724], ["Y", 0.8069, 0.8575, 0.8335], ["O", 0.3246, 0.9575, 0.7918], ["O", 0.1056, 0.6955, 0.7884], ["O", 0.1425, 0.144, 0.6926], ["O", 0.0209, 0.8735, 0.8105], ["O", 0.6851, 0.8673, 0.6444], ["O", 0.1982, 0.829, 0.6422], ["Y", 0.8105, 0.4853, 0.9389], ["O", 0.169, 0.3277, 0.9585], ["O", 0.4886, 0.7523, 0.6922], ["O", 0.8626, 0.1313, 0.8988], ["O", 0.8306, 0.1679, 0.6438], ["O", 0.1122, 0.4469, 0.7789], ["O", 0.8209, 0.1007, 0.6992], ["Y", 0.3121, 0.3458, 0.6732], ["O", 0.8593, 0.6923, 0.9588], ["O", 0.4619, 0.2315, 0.9082], ["O", 0.7875, 0.6527, 0.6418], ["O", 0.0279, 0.668, 0.9018], ["Y", 0.9902, 0.7581, 0.6625], ["O", 0.0134, 0.4971, 0.9571], ["Y", 0.218, 0.6099, 0.8132], ["O", 0.686, 0.2823, 0.6752], ["Y", 0.5053, 0.7916, 0.8685], ["O", 0.4842, 0.493, 0.9607], ["O", 0.2251, 0.0317, 0.7517], ["O", 0.3441, 0.8637, 0.9009], ["Y", 0.358, 0.0283, 0.931], ["O", 0.4489, 0.9845, 0.6968], ["Y", 0.6504, 0.6936, 0.6736], ["Y", 0.7159, 0.2617, 0.7746], ["O", 0.4894, 0.0228, 0.6407], ["O", 0.162, 0.8705, 0.6962], ["Y", 0.4448, 0.6591, 0.7413], ["O", 0.2872, 0.7445, 0.7378], ["O", 0.5161, 0.5097, 0.764], ["O", 0.1746, 0.2832, 0.8991], ["O", 0.8055, 0.3518, 0.727], ["Ta", 0.2814, 0.4746, 0.8864], ["Y", 0.5058, 0.5512, 0.8117], ["Y", 0.2724, 0.7352, 0.6912], ["O", 0.2803, 0.2689, 0.7899], ["Ta", 0.6357, 0.3372, 0.7087], ["O", 0.8347, 0.3718, 0.9016], ["Y", 0.393, 0.1823, 0.8146], ["Y", 0.9572, 0.0736, 0.665], ["O", 0.6663, 0.9569, 0.8398], ["Y", 0.9968, 0.3, 0.9285], ["O", 0.7281, 0.5862, 0.9086], ["O", 0.6509, 0.8447, 0.9033], ["O", 0.3594, 0.8203, 0.84], ["O", 0.3043, 0.1395, 0.9633]]}, "definitions": "The barrier for holes is the channel's valence edge less the insulator's, and that for electrons is the insulator's conduction edge less the channel's. By our own rule, the glass's valence edge passes over one filled level for every 20 anions, which in oxides usually puts it 0.2 to 0.7 eV under the highest, and with nitrogen can put it further. Its conduction edge passes over up to as many empty levels that are spread over fewer than ten atoms.", "run_times": ["r²SCAN and HSE06 on the channel's crystal (4 atoms): 11 s on 16 vCPUs (Intel Xeon).", "melt, quench and vibrations of the glass with PET-MAD, 6 runs (99 atoms): 1,136 to 1,350 s each on 4 vCPUs (AMD EPYC, Intel Xeon).", "r²SCAN relaxation of the glass in the DFT code, 6 runs (99 atoms): 85 to 481 s each on 16 vCPUs (AMD EPYC, Intel Xeon).", "levels of the glass in the DFT code, once with HSE06 and twice with dielectric-dependent PBE0, 6 runs (99 atoms): 173 to 335 s each on 16 vCPUs (AMD EPYC).", "melt and quench of the insulator on the channel with PET-MAD, 10 runs (281 atoms): 1,402 to 5,610 s each on 16 vCPUs (AMD EPYC).", "r²SCAN relaxation of the stack in the DFT code, 10 runs (371 atoms): 332 to 709 s each on 16 vCPUs (AMD EPYC, Intel Xeon)."]}